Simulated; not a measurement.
{"formula": "Na3PaGe2Te6", "space_group": "C2/m", "property": "relaxed structure and formation energy", "method": {"name": "r²SCAN+rVV10", "program": "dft", "known_error": "On compounds of Pa to Cm in our tests, with or without rVV10, it missed over 50 measured formation enthalpies by 0.07 to 0.08 eV per atom and 147 volumes by 2.2% on average. Its competing phases and elements may have used any of our builds. Put on one zero, their energies agreed within 0.13 meV per atom in nine of ten, but about one magnetic run in fifty ended in another state."}, "notes": ["A learned potential took the relaxation's first steps, and DFT finished it. No distortion of lower symmetry was looked for, except any that an order of spins or orbitals brings, so the crystal may be unstable against one.", "The values with spin–orbit coupling rest on a further run, with no atom moved. All the others leave it out. With Pa to Cm we haven't tested the coupling's effect on the formation energy against measurement, and it can differ much between functionals and between programs.", "The hull is built from a list of measured and predicted phases of these elements, in the same method. Most of those were relaxed by a learned potential and then loosely by DFT, which in a few left the potential's cell as it was.", "In our tests the cohesive energies of Th to Cm missed by up to 1 eV per atom.", "A label such as Na1 counts that element's sites, in the structure's order.", "Our list of phases has no other structure of this formula, so none was compared.", "Few compounds of Pa have been made, so a missing competing phase is likelier than usual.", "Protactinium has no stable isotope, so this crystal is radioactive.", "Without spin–orbit coupling, a narrow gap in r²SCAN+rVV10 of a compound of Sb, Te, Hg or Tl can be too wide as well as too narrow.", "With spin–orbit coupling a gap in r²SCAN+rVV10 is usually too narrow, so it needn't be nearer the real one than the gap without."], "values": {"formation_energy_eV_per_atom": -0.753, "energy_above_hull_meV_per_atom": 17, "cohesive_energy_eV_per_atom": 3.54, "band_gap_eV": 1.06, "gap_is_direct": false, "least_direct_gap_eV": 1.09, "density_g_per_cm3": 5.59, "volume_Å3_per_atom": 29.96, "magnetic_order": "none", "formation_energy_with_spin_orbit_eV_per_atom": -0.757, "band_gap_with_spin_orbit_eV": 0.87, "least_direct_gap_with_spin_orbit_eV": 0.89, "dimensions_of_bonding": 3, "is_polar": false, "nearest_neighbours_Å": {"Ge–Te": 3.0, "Pa–Te": 3.0, "Na–Te": 3.2}, "neighbours": {"Na1": "6 Te (2 at 3.21 and 4 at 3.22 Å) [NaTe₆ octahedron, angles 85 to 95°]", "Na2": "6 Te (2 at 3.20, 2 at 3.21 and 2 at 3.23 Å) [NaTe₆ octahedron, angles 85 to 95°]", "Pa": "6 Te at 3.00 Å [PaTe₆ octahedron, angles 87 to 93°]", "Ge": "6 Te (4 at 3.00 and 2 at 3.01 Å) [GeTe₆ octahedron, angles 87 to 93°]", "Te1": "2 Ge at 3.00 Å, 1 Pa at 3.00 Å and 3 Na (1 at 3.21 and 2 at 3.23 Å)", "Te2": "2 Ge at 3.00 and 3.01 Å, 1 Pa at 3.00 Å and 3 Na (1 at 3.20, 1 at 3.21 and 1 at 3.22 Å)"}, "lowest_mixture_of_other_formulas": [{"formula": "Na3PaTe4", "space_group": "P2/c", "share_of_atoms": 0.667, "formation_energy_eV_per_atom": -1.119, "structure_is_from": "Alexandria"}, {"formula": "GeTe", "space_group": "R-3m", "share_of_atoms": 0.333, "formation_energy_eV_per_atom": -0.069, "structure_is_from": "Alexandria"}], "energy_above_that_mixture_meV_per_atom": 17}, "structure": {"cell": {"a": 7.56, "b": 13.095, "c": 7.688, "beta": 109.1}, "sites": [["Na", "2a", 0, 0, 0], ["Na", "4g", 0, 0.3317, 0], ["Pa", "2d", 0, 0.5, 0.5], ["Ge", "4h", 0, 0.1663, 0.5], ["Te", "4i", 0.2417, 0, 0.7252], ["Te", "8j", 0.2416, 0.3333, 0.7251]], "relaxed_in": "r²SCAN+rVV10", "before_relaxation": {"source": "a calculated one from the Alexandria database", "space_group": "C2/m", "cell": {"a": 7.637, "b": 13.234, "c": 7.796, "beta": 109.05}, "sites": [["Na", "2a", 0, 0, 0], ["Na", "4g", 0, 0.3312, 0], ["Pa", "2d", 0, 0.5, 0.5], ["Ge", "4h", 0, 0.1661, 0.5], ["Te", "4i", 0.2417, 0, 0.7218], ["Te", "8j", 0.2399, 0.3339, 0.7217]]}}, "notes_on_the_results": {"notes": ["Through its 6 Te, each Na shares edges with 6 Na, 2 Pa and 4 Ge, and corners with 2 Pa and 4 Ge. Through its 6 Te, Pa shares edges with 6 Na and 6 Ge, and corners with 6 Na. Through its 6 Te, Ge shares edges with 6 Na, 3 Pa and 3 Ge, and corners with 6 Na.", "The formation energy is relative to bcc Na, tetragonal Pa, diamond Ge and trigonal Te.", "No moments survive from a start with parallel spins.", "The band gap is indirect, from the zone-boundary point k = (0, 1, 0) to the zone-boundary point k = (0, 1, 0.5). The least direct gap lies at the zone-boundary point k = (0, 1, 0). Here k is in the reciprocal axes of the conventional cell."]}, "run_times": {"relaxation_and_ground_state": ["The learned potential PET-MAD, first guess at the structure, which DFT may not use (12 atoms): 15 s on 4 vCPUs (AMD EPYC).", "r²SCAN+rVV10 single point, 2 runs (12 atoms, 3×3×3 k-mesh): 17 s and 40 s (spin-polarised) on 4 vCPUs (Intel Xeon).", "r²SCAN+rVV10 single point (12 atoms, 5×5×5 k-mesh): 11 s on 16 vCPUs (Intel Xeon).", "r²SCAN+rVV10 relaxation (12 atoms, 3×3×3 k-mesh, 6 steps): 21 s on 16 vCPUs (Intel Xeon).", "r²SCAN+rVV10 single point with band energies, 2 runs (12 atoms, 3×3×3 k-mesh): 7 s (bands at 70 k-points) and 8 s (bands at 63 k-points) on 16 vCPUs (AMD EPYC).", "r²SCAN+rVV10 single point with band energies (12 atoms, 3×3×3 k-mesh, bands at 15 k-points): 25 s on 4 vCPUs (Intel Xeon).", "r²SCAN+rVV10+SOC single point with band energies, 2 runs (12 atoms, 3×3×3 k-mesh): 8 s (bands at 10 k-points) and 21 s (with a search for the band edges over many further k-points) on 16 vCPUs.", "Together these used 27 vCPU-minutes."]}}